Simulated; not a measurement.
{"series": "Core levels of the products of the adsorption of the halogens on bare cubic TaN(100), distorted", "what_changes": "the halogen", "about": "These values are gathered from the members' own records, and the series may have further members that aren't given here. A pair of members is compared in the methods that have both. The methods disagree on it if two put it in opposite orders, each by more than any stated margin, and it's otherwise too close to tell if one is within that margin. Signs are counted likewise. A percentage is null where the mean size is within the margin. Agreement between methods doesn't show that they're right.", "quantities": [{"quantity": "shift of the named atom's line from the free molecule's, in eV", "methods_and_checks": ["Plane-wave PAW DFT in VASP 6.6.1, as the difference of total energies with and without a core hole, corrected on a surface for the hole's periodic images. Each functional takes the same structure, which r²SCAN+rVV10 in our DFT code relaxed, mostly from a learned potential's proposal. Each element's binding energies are tied to one measured line, so the functionals' agreement on their size shows little, and it's their changes between members that test them. The runs have a frozen core, and on our test molecules r²SCAN's 2p shifts of Al, Si, P and S were on average 6 to 7% larger than all-electron PySCF's, by up to 0.6 eV, and some metals' were off by as large a share or more. A small shift whose initial- and final-state parts nearly cancel can be off by a larger one. A member with unlike atoms of an element gives the sort that its note names. Unless the quantity names an element, that atom can be of another element from one member to the next, as the one that binds comes first. Outside metals each face has its own zero, its vacuum level, so a change of binding energy between faces includes that of their potentials, and spectra wouldn't show it as it stands. Members can differ in their site and coverage, and their own records have the known errors."], "members": [{"member": "F2", "note": "1s of F, bonded to Ta of the surface; counted from free F2's F bonded to F; its own record has a doubt; its sort is unchecked against measurements. Here the slab is probably too thin or too distorted, so Ta's lines may be off by 0.8 eV, which can be most of a shift, and others are less sure.", "r²SCAN": -9.25, "RPBE": -9.31, "PBEsol": -9.16}, {"member": "Cl2", "note": "2p3/2 of Cl, bonded to Ta of the surface; the mean of 1 at -6.15 and 1 at -5.55 in r²SCAN; counted from free Cl2's Cl bonded to Cl; its own record has a doubt; its sort is unchecked against measurements. Here the slab is probably too thin or too distorted, so Ta's lines may be off by 0.8 eV, which can be most of a shift, and others are less sure.", "r²SCAN": -5.85, "RPBE": -5.87, "PBEsol": -5.69}, {"member": "Br2", "note": "3d5/2 of Br, bonded to Ta of the surface; counted from free Br2's Br bonded to Br; its own record has a doubt; its sort is unchecked against measurements. Here the slab is probably too thin or too distorted, so Ta's lines may be off by 0.8 eV, which can be most of a shift, and others are less sure.", "r²SCAN": -5.48, "RPBE": -5.44, "PBEsol": -5.3}], "agreement": {"margin": 0.1, "all methods": {"on_each_member's_sign": {"agree": 3, "disagree": 0}, "on_each_pair's_order": {"agree": 3, "disagree": 0}}, "RPBE against r²SCAN": {"on_each_member's_sign": {"agree": 3, "disagree": 0}, "on_each_pair's_order": {"agree": 3, "disagree": 0}, "mean_difference": -0.0133, "mean_absolute_difference_as_percent_of_the_mean_size": 0.6, "mean_absolute_difference_in_changes_between_members_as_percent_of_their_mean_size": 2.7}, "PBEsol against r²SCAN": {"on_each_member's_sign": {"agree": 3, "disagree": 0}, "on_each_pair's_order": {"agree": 3, "disagree": 0}, "mean_difference": 0.143, "mean_absolute_difference_as_percent_of_the_mean_size": 2.1, "mean_absolute_difference_in_changes_between_members_as_percent_of_their_mean_size": 2.4}}}, {"quantity": "shift from the substrate's own line, of a surface atom that the species has changed, in eV", "methods_and_checks": ["Plane-wave PAW DFT in VASP 6.6.1, as the difference of total energies with and without a core hole, corrected on a surface for the hole's periodic images. Each functional takes the same structure, which r²SCAN+rVV10 in our DFT code relaxed, mostly from a learned potential's proposal. Each element's binding energies are tied to one measured line, so the functionals' agreement on their size shows little, and it's their changes between members that test them. The runs have a frozen core, and on our test molecules r²SCAN's 2p shifts of Al, Si, P and S were on average 6 to 7% larger than all-electron PySCF's, by up to 0.6 eV, and some metals' were off by as large a share or more. A small shift whose initial- and final-state parts nearly cancel can be off by a larger one. A member with unlike atoms of an element gives the sort that its note names. Unless the quantity names an element, that atom can be of another element from one member to the next, as the one that binds comes first. Outside metals each face has its own zero, its vacuum level, so a change of binding energy between faces includes that of their potentials, and spectra wouldn't show it as it stands. Members can differ in their site and coverage, and their own records have the known errors."], "members": [{"member": "F2", "note": "4f7/2 of surface Ta bonded to 5 N, and to F of the species; its own record has a doubt; its sort is unchecked against measurements. Here the slab is probably too thin or too distorted, so Ta's lines may be off by 0.8 eV, which can be most of a shift, and others are less sure.", "r²SCAN": 0.31, "RPBE": 0.22, "PBEsol": 0.2}, {"member": "Cl2", "note": "4f7/2 of surface Ta bonded to 5 N, and to Cl of the species; the mean of 1 at -0.25 and 1 at 0.30 in r²SCAN; its own record has a doubt; its sort is unchecked against measurements. Here the slab is probably too thin or too distorted, so Ta's lines may be off by 0.8 eV, which can be most of a shift, and others are less sure.", "r²SCAN": 0.02, "RPBE": -0.05, "PBEsol": -0.07}, {"member": "Br2", "note": "4f7/2 of surface Ta bonded to 5 N, and to Br of the species; its own record has a doubt; its sort is unchecked against measurements. Here the slab is probably too thin or too distorted, so Ta's lines may be off by 0.8 eV, which can be most of a shift, and others are less sure.", "r²SCAN": -0.02, "RPBE": -0.08, "PBEsol": -0.09}], "agreement": {"margin": 0.1, "all methods": {"on_each_member's_sign": {"agree": 1, "disagree": 0, "too_close_to_tell": 2}, "on_each_pair's_order": {"agree": 2, "disagree": 0, "too_close_to_tell": 1}}, "RPBE against r²SCAN": {"on_each_member's_sign": {"agree": 1, "disagree": 0, "too_close_to_tell": 2}, "on_each_pair's_order": {"agree": 2, "disagree": 0, "too_close_to_tell": 1}, "mean_difference": -0.0733, "mean_absolute_difference_as_percent_of_the_mean_size": 62.9, "mean_absolute_difference_in_changes_between_members_as_percent_of_their_mean_size": 9.1}, "PBEsol against r²SCAN": {"on_each_member's_sign": {"agree": 1, "disagree": 0, "too_close_to_tell": 2}, "on_each_pair's_order": {"agree": 2, "disagree": 0, "too_close_to_tell": 1}, "mean_difference": -0.09, "mean_absolute_difference_as_percent_of_the_mean_size": 77.1, "mean_absolute_difference_in_changes_between_members_as_percent_of_their_mean_size": 12.1}}}]}